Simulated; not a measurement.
{"formula": "Ta6Fe5Ni", "space_group": "Immm", "property": "electric field gradients and quadrupole couplings", "method": {"name": "r²SCAN", "program": "our DFT code", "known_error": "In our tests on 74 crystals, none a known magnet or with a U, 83 quadrupole couplings lay typically 10% from the measured ones, but small ones can be far off, and in four salts with nearly degenerate d orbitals Fe's Mössbauer splittings were mostly 1.6 to 3 times too large."}, "notes": ["The gradients are for atoms at rest. Vzz is the tensor's principal value of largest size. A coupling is the size of eQVzz/h, for the isotope's tabulated quadrupole moment Q (Stone, IAEA, INDC(NDS)-0833, 2021). A site's number counts its element's sites in the structure's order.", "Spin–orbit coupling is left out, which can move the gradients at and beside Ta. In our tests it moved some heavy elements' by next to nothing, and Bi's in Bi₂Se₃ by over half.", "The gradient at Ni is less sure than the known error says. In our repeats of gradients over 0.3 × 10²¹ V/m² that passed our other checks, our DFT code's and VASP's sizes differed by over a quarter at 17 of 48 sites of Ni and 12 of 44 of Ir, against 4% of all others.", "The gradients are those of the magnetic state, whose order, uneven filling of the orbitals or slight distortion can give a site a gradient or an asymmetry that the structure's symmetry forbids. Where it makes a site's atoms differ, the largest is given. An NQR line leaves out the hyperfine field of that order, which would split it.", "The remaining notes are on the crystal's structure and ground state.", "r²SCAN puts the magnetic metals Cr, Fe and Co too low in energy beside many of their compounds, so one that has been made can seem unstable, most of all where that element is among its competing phases.", "r²SCAN can give a metal moments that are too large, or that the real one lacks, and can choose the wrong order."], "caution": "Some of these results are doubtful; see the notes after them.", "values": {"sites": {"Ta1": {"Vzz_1e21_V_per_m2": 4.03, "asymmetry": 0.29, "isotope": "181Ta", "quadrupole_coupling_size_MHz": 309, "highest_NQR_line_MHz": 65.7}, "Ta2": {"Vzz_1e21_V_per_m2": 2.14, "asymmetry": 0.74, "isotope": "181Ta", "quadrupole_coupling_size_MHz": 164, "highest_NQR_line_MHz": 33.1}, "Fe1": {"Vzz_1e21_V_per_m2": 1.12, "asymmetry": 0.18}, "Fe2": {"Vzz_1e21_V_per_m2": null}, "Fe3": {"Vzz_1e21_V_per_m2": -0.36, "asymmetry": 0.58}, "Ni": {"Vzz_1e21_V_per_m2": 0.08, "asymmetry": 0.55, "Vzz_axis": "along a", "isotope": "61Ni", "quadrupole_coupling_size_MHz": 0.307, "highest_NQR_line_MHz": 0.161}}}, "structure": {"cell": {"a": 4.335, "b": 6.128, "c": 13.001}, "sites": [["Ta", "4g", 0, 0.2479, 0], ["Ta", "8l", 0, 0.2506, 0.3325], ["Fe", "2b", 0, 0.5, 0.5], ["Fe", "4i", 0, 0, 0.1663], ["Fe", "4j", 0.5, 0, 0.3358], ["Ni", "2c", 0.5, 0.5, 0]], "relaxed_in": "r²SCAN", "starting_structure": "a calculated one from the Alexandria database"}, "ground_state": {"method": "r²SCAN", "program": "our DFT code", "energy_above_hull_meV_per_atom": 86, "magnetic_order": "ferrimagnetic"}, "notes_on_the_results": {"notes": ["In 10²¹ V/m², Vzz comes out as −0.15 (asymmetry 0.73) at Fe2. That isn't given as a value, since it changes much with the k-points.", "At Ni, a coarser mesh of k-points changes the gradient by 45%.", "By Löwdin's projections, Ni's d orbitals hold 8.73 electrons, and dxy + dx²−y² − (dxz + dyz)/2 − dz² is 0.00, with z along the axis of Vzz. These counts move charge from anions to cations, so they compare only between sites with like neighbours, and to about 0.03 electron. A positive imbalance makes Vzz more positive, but uneven p orbitals, which aren't counted, often outweigh it.", "At Ta1, Ta2, Fe1 and Fe3, a coarser mesh of k-points may change the gradient by up to a quarter, or by 0.04 × 10²¹ V/m² where it is small."]}, "run_times": {"this_property": ["Our DFT code, r²SCAN single point with electric field gradients, 2 runs (12 atoms, spin-polarised): 35 s (540 k-points) and 74 s (1,125 k-points) on 16 vCPUs (AMD EPYC).", "Our DFT code, r²SCAN single point (12 atoms, 576 k-points, spin-polarised): 80 s on 16 vCPUs (Intel Xeon).", "Together these used 50 vCPU-minutes."]}}